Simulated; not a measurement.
{"formula": "TaF5", "space_group": "C2/c", "property": "refractive index and optical absorption", "method": {"name": "r²SCAN+rVV10 by independent particles, moved to HSE06's gap, without excitons, local fields, phonons or spin–orbit coupling", "program": "dft", "known_error": "In our tests on 54 crystals with direct gaps over 1.2 eV, it missed the refractive index measured below the gap by 3% on average, while Abbe numbers were about a quarter too high, and absorption near the edge was often only half the measured."}, "notes": ["Local fields would lower the index and the absorption most for light polarised perpendicular to its chains.", "The onsets share the error of HSE06's gap. We have no test on such crystals, and in our tests on other compounds of early transition metals HSE06 was usually wider than the measured gap, mostly an edge of absorption, by 0.4 to 1.0 eV.", "Coordinates of k are in the reciprocal axes of the conventional cell.", "The remaining notes are on the crystal's structure and ground state.", "The gap of a halide in r²SCAN+rVV10 is typically 25 to 35% too narrow, by our tests.", "With spin–orbit coupling a gap in r²SCAN+rVV10 is usually too narrow, so it needn't be nearer the real one than the gap without."], "caution": "Some of these results are doubtful; see the notes after them.", "values": {"refractive_index_at_long_wavelengths": 1.58, "electronic_permittivity": 2.49, "refractive_index_at_589_nm": 1.59, "refractive_index_at_589_nm_by_polarisation": {"along c": 1.52, "along b": 1.61, "perpendicular to the bc plane": 1.64}, "birefringence_at_long_wavelengths": 0.114, "birefringence_at_589_nm": 0.121, "abbe_number": 59, "onset_of_direct_absorption_at_1_per_μm_eV": 7.5, "onset_above_band_gap_eV": 0.2, "onset_of_direct_absorption_at_10_per_μm_eV": 7.82, "direct_absorption_at_589_nm_per_μm": 0, "efficiency_of_an_ideal_solar_cell_0.5_μm_thick_by_direct_absorption_percent": 0.0}, "structure": {"cell": {"a": 9.442, "b": 4.904, "c": 7.615, "beta": 114.48}, "sites": [["Ta", "4a", 0, 0, 0], ["F", "4e", 0, 0.1404, 0.25], ["F", "8f", 0.0932, 0.3172, 0.962], ["F", "8f", 0.1956, 0.1541, 0.6389]], "relaxed_in": "r²SCAN+rVV10", "starting_structure": "a calculated one from the Materials Project"}, "ground_state": {"method": "r²SCAN+rVV10", "program": "dft", "energy_above_hull_meV_per_atom": 78, "magnetic_order": "none"}, "notes_on_the_results": {"notes": ["Every transition is moved up by 1.50 eV, which makes the least direct gap 7.34 eV, as in HSE06. The band gap in HSE06 is 7.30 eV, and without phonons nothing is absorbed between the two.", "The transition across r²SCAN+rVV10's least direct gap, at a point near k = (1, 0.29, 0), is forbidden or nearly so: its Kane energy 2|p|²/m is under 0.01 eV. The first transition at that point whose mean Kane energy is 1 eV or more lies 0.96 eV higher.", "Some polarisation reaches 1 per μm at 7.48 eV, and at 7.75 eV all of them do, a spread of 0.27 eV. The first polarisation lies nearly perpendicular to the bc plane and the last along c, 89° apart.", "Up to 14 eV, the mean ε₂, smoothed by 0.1 eV, has peaks of 5.3 at 9.1 eV and 0.98 at 11.7 eV.", "Spin–orbit coupling, which is left out, narrows the least direct gap by 0.12 eV, and may move the onsets by as much.", "The remaining notes are on the crystal's structure and ground state.", "The crystal's relaxation moved far from the starting structure.", "The crystal lies 78 meV per atom above another structure of this formula, a measured one (COD 1528377) in space group C2/m."]}, "run_times": {"this_property": ["HSE06 single point with band energies (12 atoms, 30 k-points, bands at 6 k-points): 17 s on 16 vCPUs (Intel Xeon).", "r²SCAN+rVV10 single point with independent-particle optics (12 atoms, 108 k-points, 96 bands, k·p interpolation between the k-points): 2.1 min on 4 vCPUs (Intel Xeon).", "r²SCAN+rVV10 single point with independent-particle optics (12 atoms, 108 k-points, 1 k-point for the optics, 35 empty bands): 43 s on 4 vCPUs (Intel Xeon).", "Together these used 16 vCPU-minutes."]}}